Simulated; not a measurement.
{"formula": "C28H34N8O8S2", "space_group": "P-1", "property": "spin–orbit splittings at the band edges", "method": {"name": "r²SCAN with spin–orbit coupling", "program": "dft", "known_error": "In our tests on 11 semiconductors with no atom heavier than tellurium, r²SCAN's split-off energies were typically 5% under the measured ones (in Carrier and Wei, arXiv:cond-mat/0403409), while its gaps are usually too narrow, and its spin splittings have had only one test against measurement (Sakano et al., arXiv:1205.3005)."}, "notes": ["The bands, and so the gap, were made self-consistent with spin–orbit coupling, with no atom moved.", "The crystal has an inversion, which with time reversal keeps every level twofold, so no band's spins are split.", "Coordinates of k are in the reciprocal axes of the conventional cell.", "The remaining notes are on the crystal's structure and ground state.", "In a crystal of molecules, the gap in r²SCAN+rVV10 was typically 35 to 45% narrower than by G₀W₀ in our tests."], "values": {"r²SCAN_gap_without_the_coupling_eV": 2.23, "r²SCAN_gap_with_the_coupling_eV": 2.23, "valence_top_at": "near k = (0.33, 0.08, 0.33)", "conduction_bottom_at": "zone-boundary point k = (0.5, 0, 0)", "valence_spin_splitting_meV": 0, "valence_spin_splitting_coefficient_α_eV_Å": 0, "conduction_spin_splitting_meV": 0, "conduction_spin_splitting_coefficient_α_eV_Å": 0}, "structure": {"cell": {"a": 6.039, "b": 7.249, "c": 17.479, "alpha": 88.76, "beta": 98.18, "gamma": 97.16}, "sites": [["C", "2i", -0.0013, 0.263, 0.303], ["C", "2i", 0.0433, 0.6771, 0.6264], ["C", "2i", 0.0632, 0.2429, 0.0771], ["C", "2i", 0.1254, 0.4359, 0.4205], ["C", "2i", 0.127, 0.2462, 0.7309], ["C", "2i", 0.1425, 0.1994, 0.6559], ["C", "2i", 0.2081, 0.3145, 0.2785], ["C", "2i", 0.3011, 0.2162, 0.7897], ["C", "2i", 0.3363, 0.4843, 0.3965], ["C", "2i", 0.3314, 0.1235, 0.6389], ["C", "2i", 0.3767, 0.4249, 0.3253], ["C", "2i", 0.4756, 0.9846, 0.457], ["C", "2i", 0.4946, 0.9067, 0.3024], ["C", "2i", 0.4891, 0.1404, 0.7731], ["H", "2i", -0.0191, 0.306, 0.744], ["H", "2i", 0.0111, 0.2211, 0.6089], ["H", "2i", 0.0641, 0.5241, 0.0781], ["H", "2i", 0.1317, 0.8234, 0.7338], ["H", "2i", 0.1132, 0.9718, 0.0771], ["H", "2i", 0.2048, 0.7148, 0.6066], ["H", "2i", 0.2357, 0.9238, 0.9217], ["H", "2i", 0.2393, 0.6871, 0.9049], ["H", "2i", 0.2407, 0.2672, 0.2232], ["H", "2i", 0.3263, 0.4487, 0.0791], ["H", "2i", 0.3187, 0.1261, 0.0419], ["H", "2i", 0.3264, 0.8825, 0.443], ["H", "2i", 0.3473, 0.9656, 0.3145], ["H", "2i", 0.3765, 0.8822, 0.181], ["H", "2i", 0.4664, 0.5686, 0.4343], ["H", "2i", 0.4461, 0.1153, 0.4268], ["H", "2i", 0.4611, 0.5348, 0.6938], ["O", "2i", 0.0476, 0.2545, 0.8945], ["O", "2i", 0.3306, 0.0842, 0.5636], ["O", "2i", 0.3749, 0.4831, 0.8906], ["O", "2i", 0.4257, 0.1685, 0.936], ["N", "2i", 0.099, 0.5115, 0.4919], ["N", "2i", 0.1507, 0.795, 0.9114], ["N", "2i", 0.1554, 0.4179, 0.0721], ["N", "2i", 0.1889, 0.1044, 0.0732], ["S", "2i", 0.2869, 0.2849, 0.8848]], "relaxed_in": "r²SCAN+rVV10", "starting_structure": "a measured one from the Crystallography Open Database"}, "ground_state": {"method": "r²SCAN+rVV10", "program": "dft", "energy_above_hull_meV_per_atom": 194, "magnetic_order": "none"}, "notes_on_the_results": {"notes": ["Without the coupling, neither edge is a threefold level that lies clear of the other bands, so no split-off energy is given."]}, "run_times": {"this_property": ["r²SCAN single point, 2 runs (80 atoms): 20 s (60 k-points) and 28 s (16 k-points) on 16 vCPUs.", "r²SCAN single point with band energies, 2 runs (80 atoms, 16 k-points): 16 s (bands at 22 k-points) and 25 s (bands at 60 k-points) on 16 vCPUs (AMD EPYC).", "r²SCAN+SOC single point with band energies (80 atoms, 16 k-points, with a search for the band edges over many further k-points): 28 s on 16 vCPUs (AMD EPYC).", "Together these used 31 vCPU-minutes."]}}